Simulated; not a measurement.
{"formula": "Ag2Al2TeSe3", "space_group": "C2", "property": "dielectric response", "method": {"name": "r²SCAN perturbation theory for the field, and r²SCAN+rVV10 finite displacements for the vibrations, at 0 K", "program": "dft"}, "notes": ["The indices and the reflectance, at normal incidence, hold well below the gap and above the vibrations, and the polarisability is by Clausius and Mossotti's relation. A single permittivity is a mean over directions, and the single index and the reflectance follow from the mean electronic permittivity. The principal indices are listed lowest first, and the birefringence is their spread.", "Tensors have x along a and y in the plane of a and b, and a Born tensor is that of the atom at its site's listed position, with a row for each direction of the field. An element's sites are numbered in the structure's order.", "The listed frequencies are harmonic, at Γ and transverse, with each degenerate set given once. Stability away from Γ wasn't calculated.", "The static permittivity is for a cell that keeps its shape, so it leaves out any part from a piezoelectric strain.", "The values leave out spin–orbit coupling.", "The remaining notes are on the crystal's structure and ground state.", "r²SCAN+rVV10 puts Cu's and Ag's filled d levels too high, so such a compound's gap is typically 0.6 to 1.1 eV too narrow, and can close."], "values": {"static_permittivity": 8.72, "electronic_permittivity": 6.52, "ionic_permittivity": 2.2, "refractive_index": 2.55, "principal_refractive_indices": [2.512, 2.565, 2.586], "birefringence": 0.074, "reflectance_below_the_gap": 0.191, "electronic_polarisability_Å3_per_formula_unit": 31.8, "static_permittivity_tensor": [[8.41, 0, -0.03], [0, 8.85, 0], [-0.03, 0, 8.9]], "electronic_permittivity_tensor": [[6.33, 0, -0.09], [0, 6.58, 0], [-0.09, 0, 6.66]], "born_charges_e": [{"site": "Ag", "mean": 1.12, "tensor": [[0.98, 0.01, -0.1], [0.08, 1.19, -0.1], [-0.09, 0, 1.19]]}, {"site": "Al", "mean": 2.55, "tensor": [[2.57, -0.05, 0.06], [0.09, 2.53, -0.11], [0.04, 0.14, 2.56]]}, {"site": "Te", "mean": -1.5, "tensor": [[-1.04, 0, -0.19], [0, -1.35, 0], [-0.28, 0, -2.13]]}, {"site": "Se1", "mean": -1.95, "tensor": [[-2.53, 0, 0.36], [0, -1.75, 0], [0.45, 0, -1.55]]}, {"site": "Se2", "mean": -1.94, "tensor": [[-1.76, 0.53, -0.04], [0.66, -2.17, 0.3], [-0.03, 0.34, -1.91]]}], "infrared_active_frequencies_cm-1": [23, 27, 55, 59, 85, 91, 133, 137, 142, 147, 150, 158, 158, 170, 201, 313, 331, 338, 341, 357, 358], "permittivity_that_each_adds": [0.02, 0.04, 0.0, 0.01, 0.1, 0.14, 0.06, 0.08, 0.1, 0.1, 0.08, 0.13, 0.0, 0.0, 0.01, 0.39, 0.01, 0.3, 0.31, 0.21, 0.1], "other_optical_frequencies_cm-1": [], "highest_polar_longitudinal_frequency_cm-1": 382}, "structure": {"cell": {"a": 12.573, "b": 6.013, "c": 6.137, "beta": 117.71}, "sites": [["Ag", "4c", 0.133, 0, 0.873], ["Al", "4c", 0.129, 0.5251, 0.3892], ["Te", "2a", 0, 0.2886, 0], ["Se", "2b", 0, 0.7369, 0.5], ["Se", "4c", 0.2495, 0.2697, 0.7107]], "relaxed_in": "r²SCAN+rVV10", "starting_structure": "a calculated one from the Open Quantum Materials Database"}, "ground_state": {"method": "r²SCAN+rVV10", "program": "dft", "energy_above_hull_meV_per_atom": 29, "magnetic_order": "none"}, "notes_on_the_results": {"notes": ["Of the 2.20 that the ions add to the mean permittivity, 0.39 comes from the vibration at 313 cm⁻¹ (kinetic energy 77% Al, 12% Se and 10% Te), 0.31 from that at 341 cm⁻¹ (82% Al and 16% Se) and 0.30 from that at 338 cm⁻¹ (73% Al and 27% Se). The lowest vibration that adds 0.1 or more is at 91 cm⁻¹ (43% Ag, 42% Se and 15% Al), and adds 0.14. The polar vibrations' mean frequency, weighted by what each adds and taken over inverse squares, is 176 cm⁻¹. That leaves out those under 85 cm⁻¹, which together add only 0.08.", "The lowest optical vibration's kinetic energy is 64% Ag, 21% Se and 14% Te, and the highest one's 89% Al and 10% Se."], "on_the_method": {"known_error": "In our tests against measurements, in r²SCAN, electronic permittivities over 5, in transition metals' compounds, were typically 16% too high (12 crystals), and static ones under 20 in those compounds were 13% off (10, mostly measured at room temperature)."}}, "run_times": {"this_property": ["r²SCAN+rVV10 finite-difference Γ-point phonons with their ground state (8 atoms, 75 k-points): 63 s on 16 vCPUs (AMD EPYC).", "r²SCAN DFPT permittivity and Born charges with their ground state (8 atoms, 75 k-points, 7×7×7 k-mesh for the density and further k-points of its own for the field's response): 63 s on 16 vCPUs (AMD EPYC).", "Together these used 34 vCPU-minutes."]}}